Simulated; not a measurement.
{"formula": "CeCu2Zn3", "space_group": "P6/mmm", "property": "electric field gradients and quadrupole couplings", "method": {"name": "r²SCAN", "program": "dft", "known_error": "These runs use the DFT code's usual PAW data, as the ground state did."}, "notes": ["The gradients are for atoms at rest. Vzz is the tensor's principal value of largest size. A coupling is the size of eQVzz/h, for the isotope's tabulated quadrupole moment Q (Stone, IAEA, INDC(NDS)-0833, 2021).", "Spin–orbit coupling is left out, which can move the gradients at and beside Ce. In our tests it moved some heavy elements' by next to nothing, and Bi's in Bi₂Se₃ by over half.", "The gradients are those of the magnetic state, whose order, uneven filling of the orbitals or slight distortion can give a site a gradient or an asymmetry that the structure's symmetry forbids. Where it makes a site's atoms differ, the largest is given. An NQR line leaves out the hyperfine field of that order, which would split it.", "The remaining notes are on the crystal's structure and ground state.", "r²SCAN leaves the 4f electron of trivalent Ce at the Fermi level, which can make an insulator a metal. A partly filled 4f shell has several states in r²SCAN, and a calculation can end in one that is up to 0.1 eV per atom above the lowest.", "r²SCAN can give a metal moments that are too large, or that the real one lacks, and can choose the wrong order."], "caution": "Some of these results are doubtful; see the notes after them.", "structure": {"cell": {"a": 5.199, "c": 4.198}, "sites": [["Ce", "1a", 0, 0, 0], ["Cu", "2c", "1/3", "2/3", 0], ["Zn", "3g", 0.5, 0, 0.5]], "relaxed_in": "r²SCAN", "starting_structure": "a measured one from the Crystallography Open Database"}, "values": {"sites": {"Ce": {"Vzz_1e21_V_per_m2": null}, "Cu": {"Vzz_1e21_V_per_m2": -2.73, "asymmetry": 0.05, "Vzz_axis": "along c", "isotope": "63Cu", "quadrupole_coupling_size_MHz": 14.5, "highest_NQR_line_MHz": 7.26}, "Zn": {"Vzz_1e21_V_per_m2": -3.35, "asymmetry": 0.31, "isotope": "67Zn", "quadrupole_coupling_size_MHz": 9.87, "highest_NQR_line_MHz": 2.91}}}, "ground_state": {"method": "r²SCAN", "program": "dft", "energy_above_hull_meV_per_atom": 0, "magnetic_order": "antiferromagnetic"}, "notes_on_the_results": {"notes": ["In 10²¹ V/m², Vzz comes out as +3.59 (asymmetry 0.12) at Ce. That isn't given as a value, since the f shell may be partly filled, and this calculation can't be relied on for which of its orbitals are filled.", "At Zn, a coarser mesh of k-points may change the gradient by up to a quarter, or by 0.04 × 10²¹ V/m² where it is small."]}, "run_times": {"this_property": ["r²SCAN single point with electric field gradients, 3 runs (12 atoms, 936 k-points, spin-polarised): 76 to 84 s each on 16 vCPUs (Intel Xeon), summing to 4.0 min.", "r²SCAN search for the lowest filling of the orbitals with electric field gradients (12 atoms, 936 k-points, spin-polarised): 6.7 min on 16 vCPUs (Intel Xeon).", "r²SCAN single point with electric field gradients on a coarser k-mesh as a check, 3 runs (12 atoms, 448 k-points, spin-polarised): 70 s to 2.4 min each on 4 vCPUs (Intel Xeon), summing to 4.9 min.", "r²SCAN search for the lowest filling of the orbitals with electric field gradients on a coarser k-mesh as a check (12 atoms, 448 k-points, spin-polarised): 11 min on 4 vCPUs (Intel Xeon).", "Together these used 3.9 vCPU-hours."]}}